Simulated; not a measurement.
{"formula": "V4W4Cr", "space_group": "I4/mmm", "property": "optical response and colour of a metal", "method": {"name": "r²SCAN", "program": "dft", "known_error": "In our tests on 21 metals, its reflectance near 633 nm missed the measured one by 4 percentage points in the median, but by 19 to 28 in copper, TiN and AuAl₂, and in an earlier test by 38 in VN."}, "notes": ["The spectrum is that of independent particles, without local fields or spin–orbit coupling. The free electrons' damping isn't calculated, but taken as 0.1 eV. The transitions between bands are smeared by 0.1 eV, and their lifetimes, which would smooth peaks and dips, are left out.", "A reflectance is a flat surface's at normal incidence, and the colour is that of its mirror reflection in daylight. They and ε are means over polarisations. The film is free-standing and has that mean ε, and the sunlight is AM1.5G. The sphere is far smaller than the wavelength, and a value for a range is a mean over photon energy.", "The lowest plasmon is taken as the first energy at which ε₁ rises through zero with an ε₂ under 2, or under 5 if that zero is sharp. The strongest peak of energy loss can lie far higher. Over 8 eV ε₁ often grazes zero, so the plasmon can be many eV wide, and another zero could have counted. Its energy hasn't been tested against measurement.", "The remaining notes are on the crystal's structure and ground state.", "r²SCAN puts the magnetic metals Cr, Fe and Co too low in energy beside many of their compounds, so one that has been made can seem unstable, most of all where that element is among its competing phases."], "values": {"unscreened_plasma_energy_of_free_electrons_eV": 6.3, "least_unscreened_plasma_energy_over_polarisations_eV": 6.03, "polarisation_of_plasmon_and_onset": "along c", "lowest_plasmon_eV": 15.78, "interband_onset_eV": null, "reflectance_percent": {"450 nm": 57, "550 nm": 57, "633 nm": 58, "650 nm": 59}, "permittivity_at_633_nm": {"ε1": -0.19, "ε2": 26}, "interband_ε2": {"0.5 eV": 62, "0.75 eV": 44, "1 eV": 33, "1.25 eV": 29, "1.5 eV": 29, "2 eV": 25, "3 eV": 21, "5 eV": 18}, "plasmonic_quality_−ε1/ε2_at_633_nm": 0.01, "colour_CIELAB": {"L*": 80, "a*": 0, "b*": 0, "C*": 0}, "sunlight_absorbed_by_an_opaque_piece_percent": 35, "daylight_through_a_10_nm_film_percent": 16, "width_of_hyperbolic_range_eV": 0.0, "absorption_of_a_small_sphere_in_water_um2_per_um3": {"400 to 700 nm": 10, "700 to 1350 nm": 4.3}, "mean_interband_ε2_from_800_to_2500_nm": 37}, "structure": {"cell": {"a": 9.14, "c": 3.053}, "sites": [["V", "8i", 0.3359, 0, 0], ["W", "8h", 0.3357, 0.3357, 0], ["Cr", "2a", 0, 0, 0]], "relaxed_in": "r²SCAN", "starting_structure": "a calculated one from the Alexandria database"}, "ground_state": {"method": "r²SCAN", "program": "dft", "energy_above_hull_meV_per_atom": 52, "magnetic_order": "none"}, "notes_on_the_results": {"notes": ["The free electrons' plasma energy is 6.30 eV (6.0 across c and 6.8 along c). The plasmon is given for light polarised along c, where the crystal conducts best. That polarisation's ε₁ first rises through zero at 1.95 eV, but with an ε₂ of 26 that is too damped to count as a plasmon. The lowest zero that is sharp, or has little loss, is the plasmon at 15.78 eV.", "Up to 8 eV, the mean ε₂ of the transitions between bands has a local peak of 21 at 4.7 eV. For light polarised along c, the ε₂ of the transitions between bands is already over 1 at 0.3 eV, the lowest energy that is looked at, so no onset is given. A clear window, in which it stays under 1 just above the plasmon, is looked for only where the plasmon lies under 5 eV.", "The absorption of a small sphere of it in water has no strong, clear peak between 0.5 and 5 eV, but rises to 28 μm² per μm³ by 5 eV. The sphere's plasmon needs ε₁ near −3.5 and a small ε₂.", "From 4.17 eV to 4.45 eV, ε₁ is negative for one polarisation and positive for another, and that is the widest of several such stretches. But to count as hyperbolic it has to be larger in size than ε₂ in both, and no such range is 0.05 eV wide. Within that stretch it comes nearest at 4.20 eV, where ε is 0.40 + 17i across c and −0.33 + 16i along c."]}, "run_times": {"this_property": ["r²SCAN single point with independent-particle optics (9 atoms, 648 k-points, 148 bands, k·p interpolation between the k-points): 1.7 min on 4 vCPUs (AMD EPYC)."]}}